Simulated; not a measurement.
{"formula": "VMn2As", "space_group": "Fm-3m", "property": "Bader charges", "method": {"name": "r²SCAN, with Bader's analysis of the density", "program": "our DFT code", "known_error": "In our tests on over 100 crystals, our DFT code's and VASP's mean charges of an element differed by 0.01 e in the median, and by about 0.3 e at most, in perchlorates, where our DFT code's match a calculation with all the electrons."}, "notes": ["A Bader charge is not an oxidation state: in a salt it's usually smaller, and in an alloy it also counts how the atoms share the space.", "Our own script averages the atoms' charges, and gives any maximum of the density on a bond between two like atoms of a non-metal or metalloid to those atoms.", "Electrons between the atoms, as in an electride, count as an atom's unless the density has a maximum there.", "The remaining notes are on the crystal's structure and ground state.", "r²SCAN can give a metal moments that are too large, or that the real one lacks, and can choose the wrong order.", "r²SCAN's large moments on Mn made several metals' volumes over 5% too large in our tests."], "structure": {"cell": {"a": 6.112}, "sites": [["V", "4a", 0, 0, 0], ["Mn", "8c", 0.25, 0.25, 0.25], ["As", "4b", 0.5, 0.5, 0.5]], "relaxed_in": "r²SCAN", "starting_structure": "a calculated one from the Alexandria database"}, "values": {"mean_charges_e": {"V": 0.6, "Mn": 0.24, "As": -1.09}, "mean_basin_volumes_Å3": {"V": 12.2, "Mn": 12.8, "As": 19.4}}, "ground_state": {"method": "r²SCAN", "program": "our DFT code", "energy_above_hull_meV_per_atom": 273, "magnetic_order": "ferrimagnetic"}, "run_times": {"this_property": ["Our DFT code, r²SCAN single point with Bader charges (4 atoms, 16×16×16 k-mesh, spin-polarised): 57 s on 4 vCPUs (Intel Xeon)."]}}